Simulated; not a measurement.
{"formula": "RhPtGe2", "space_group": "Pmc2_1", "property": "plasma frequency and Fermi velocity", "method": {"name": "r²SCAN", "program": "The DFT code and BoltzTraP2 26.3.1", "known_error": "In our tests on 28 metals, its plasma frequencies missed the measured ones by 13% in the median and were mostly too high, most of all in the magnets Fe and FeSn, at 1.7 and 2.6 times the measured."}, "notes": ["BoltzTraP2 interpolated the bands from 275 irreducible k-points. The sums over the Fermi surface are at 300 K, without spin–orbit coupling. The plasma frequency is Drude's, unscreened. All electrons are taken to have one mean free path λ, which isn't calculated. Correlations that make electrons heavier are left out."], "structure": {"cell": {"a": 3.622, "b": 6.237, "c": 5.572}, "sites": [["Rh", "2a", 0, 0.0494, 0], ["Pt", "2b", 0.5, 0.4456, 0.0022], ["Ge", "2a", 0, 0.3223, 0.6836], ["Ge", "2b", 0.5, 0.1566, 0.3068]], "relaxed_in": "r²SCAN", "starting_structure": "a calculated one from the Open Quantum Materials Database"}, "values": {"plasma_frequency_eV": 3.83, "rms_fermi_velocity_1e5_m_per_s": 7.46, "resistivity_times_mean_free_path_1e-16_ohm_m2": 26.6, "lowest_plasma_frequency_eV": 2.76, "highest_plasma_frequency_eV": 5.29, "resistivity_times_mean_free_path_along_best_axis_1e-16_ohm_m2": 14.4, "resistivity_times_mean_free_path_along_worst_axis_1e-16_ohm_m2": 49.7}, "ground_state": {"method": "r²SCAN", "program": "dft", "energy_above_hull_meV_per_atom": 0, "magnetic_order": "none"}, "notes_on_the_results": {"notes": ["The plasma frequency is 5.29 eV along a, 2.90 along b and 2.76 along c, with a root mean square of 3.83. On their own k-mesh, these sums have 0.16 states per eV and atom at the Fermi level.", "The resistivity times λ is 14.4 × 10⁻¹⁶ Ω m² along a, 42.4 along b and 49.7 along c, with a harmonic mean of 26.6."]}, "run_times": {"this_property": ["r²SCAN single point with band energies (8 atoms, 360 k-points, bands at 105 k-points): 27 s on 4 vCPUs (Intel Xeon).", "r²SCAN single point with band energies, 2 runs (8 atoms, 360 k-points): 9 s (bands at 275 k-points) and 12 s (bands at 320 k-points) on 16 vCPUs (AMD EPYC).", "BoltzTraP2, band interpolation and Boltzmann transport, 2 runs (8 atoms, 5 bands): 7 s (105 irreducible k-points) and 9 s (275 irreducible k-points) on 4 vCPUs (AMD EPYC).", "Together these used 8.5 vCPU-minutes."]}}